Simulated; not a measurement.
{"formula": "Tl3Co(NO2)6", "space_group": "Fm-3", "property": "dielectric response", "method": {"name": "r²SCAN+U (U = 2.3 eV on Co) perturbation theory, at 0 K", "program": "dft", "known_error": "In our tests against measurements, in r²SCAN without a U, electronic permittivities under 5, in transition metals' compounds, were typically 10% off (4 crystals), and static ones under 20 were 4% off (85, mostly measured at room temperature)."}, "notes": ["The indices and the reflectance, at normal incidence, hold well below the gap and above the vibrations, and the polarisability is by Clausius and Mossotti's relation.", "Tensors have x along a and y in the plane of a and b, and a Born tensor is that of the atom at its site's listed position, with a row for each direction of the field. An element's sites are numbered in the structure's order.", "The listed frequencies are harmonic, at Γ and transverse, with each degenerate set given once. Stability away from Γ wasn't calculated.", "The values leave out spin–orbit coupling.", "The remaining notes are on the crystal's structure and ground state.", "In a compound of low-spin Fe, Co or Ni without moments, the gap in r²SCAN+U can be too wide as well as too narrow.", "With spin–orbit coupling a gap in r²SCAN+U is usually too narrow, so it needn't be nearer the real one than the gap without."], "structure": {"cell": {"a": 10.713}, "sites": [["Tl", "4a", 0, 0, 0], ["Tl", "8c", 0.25, 0.25, 0.25], ["Co", "4b", 0.5, 0.5, 0.5], ["N", "24e", 0.3184, 0, 0], ["O", "48h", 0, 0.0999, 0.2607]], "relaxed_in": "r²SCAN+U (U = 2.3 eV on Co)", "starting_structure": "a calculated one from the Materials Cloud three-dimensional crystals database, as copied in the data set Massive Atomic Diversity"}, "values": {"static_permittivity": 15.4, "electronic_permittivity": 3.91, "ionic_permittivity": 11.5, "refractive_index": 1.98, "principal_refractive_indices": [1.978, 1.978, 1.978], "birefringence": 0.0, "reflectance_below_the_gap": 0.108, "electronic_polarisability_Å3_per_formula_unit": 36.1, "static_permittivity_tensor": [[15.4, 0, 0], [0, 15.4, 0], [0, 0, 15.4]], "electronic_permittivity_tensor": [[3.91, 0, 0], [0, 3.91, 0], [0, 0, 3.91]], "born_charges_e": [{"site": "Tl1", "mean": 1.96}, {"site": "Tl2", "mean": 1.8}, {"site": "Co", "mean": 0.94}, {"site": "N", "mean": 1.65, "tensor": [[1.86, 0, 0], [0, 0.13, 0], [0, 0, 2.95]]}, {"site": "O", "mean": -1.37, "tensor": [[-0.47, 0, 0], [0, -1.77, 0.66], [0, 0.43, -1.86]]}], "infrared_active_frequencies_cm-1": [34, 73, 129, 185, 275, 419, 640, 834, 1351, 1394], "permittivity_that_each_adds": [7.96, 2.84, 0.0, 0.0, 0.29, 0.09, 0.0, 0.03, 0.1, 0.16], "other_optical_frequencies_cm-1": [27, 67, 93, 120, 163, 180, 268, 299, 302, 545, 829, 846, 1342, 1396, 1419], "highest_polar_longitudinal_frequency_cm-1": 1431}, "ground_state": {"method": "r²SCAN+U", "program": "dft", "energy_above_hull_meV_per_atom": 97, "magnetic_order": "none"}, "notes_on_the_results": {"notes": ["Of the 11.5 that the ions add to the mean permittivity, 7.96 comes from the vibration at 34 cm⁻¹ (kinetic energy 76% Tl and 14% O) and 2.84 from that at 73 cm⁻¹ (58% Tl and 25% O). The polar vibrations' mean frequency, weighted by what each adds and taken over inverse squares, is 39 cm⁻¹.", "The lowest optical vibration's kinetic energy is 100% Tl, and the highest one's 54% N and 46% O.", "The structure's symmetry forbids piezoelectricity."]}, "run_times": {"this_property": ["r²SCAN+U DFPT Γ-point phonons, permittivity and Born charges with their ground state (22 atoms, 4×4×4 k-mesh, further k-points of its own for the field's response): 1.9 min on 16 vCPUs (Intel Xeon)."]}}